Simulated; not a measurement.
{"formula": "CaY2Te4", "space_group": "P2/m", "property": "band gap under pressure", "method": {"name": "r²SCAN+rVV10, from cells of slightly less and more volume with the shape and atoms relaxed, at 0 K", "program": "dft", "known_error": "In our tests of r²SCAN on nine mostly stiff crystals without moments, the gap's dE/d ln V was on average 1.0 eV from the measured one and its dE/dP 7 meV per GPa, though a soft crystal's error per GPa can be many times that."}, "notes": ["The slopes leave out spin–orbit coupling, which can change them.", "The remaining notes are on the crystal's structure and ground state.", "Without spin–orbit coupling, a narrow gap in r²SCAN+rVV10 of a compound of Sb, Te, Hg or Tl can be too wide as well as too narrow.", "With spin–orbit coupling a gap in r²SCAN+rVV10 is usually too narrow, so it needn't be nearer the real one than the gap without."], "structure": {"cell": {"a": 7.498, "b": 4.386, "c": 7.654, "beta": 108.14}, "sites": [["Ca", "1a", 0, 0, 0], ["Y", "1f", 0, 0.5, 0.5], ["Y", "1g", 0.5, 0, 0.5], ["Te", "2m", 0.2474, 0, 0.7409], ["Te", "2n", 0.2597, 0.5, 0.2526]], "relaxed_in": "r²SCAN+rVV10", "starting_structure": "a calculated one from the Materials Project"}, "values": {"gap_slope_with_pressure_meV_per_GPa": -79.8, "gap_slope_with_log_volume_eV": 2.9, "least_direct_gap_slope_with_log_volume_eV": 2.9, "hydrostatic_bulk_modulus_GPa": 36.4}, "ground_state": {"method": "r²SCAN+rVV10", "program": "dft", "energy_above_hull_meV_per_atom": 13, "band_gap_eV": 0.88, "band_gap_with_spin_orbit_eV": 0.59, "magnetic_order": "none"}, "notes_on_the_results": {"notes": ["With 2% less and more volume (steps of 0.02 in ln V), and the shape and atoms relaxed, the pressure changes by +0.76 and −0.70 GPa, which is a bulk modulus of 36.4 GPa. Each 1% of volume changes a by 0.27%, b by 0.29% and c by 0.41%, and the angles too.", "The r²SCAN+rVV10 gap changes by −60 meV when squeezed and by +56 meV when stretched, so dE/d ln V is 2.90 eV and dE/dP is −79.8 meV per GPa.", "The gap stays direct, so the least direct gap has nearly the same slope."]}, "run_times": {"this_property": ["r²SCAN+rVV10 relaxation in a fixed cell, 7 runs (7 atoms, 150 k-points): from 8 s (1 step) to 21 s (4 steps) on 16 vCPUs (AMD EPYC), summing to 92 s.", "r²SCAN+rVV10 single point with band energies, 3 runs (7 atoms, 96 k-points, bands at 46 k-points): 16 to 18 s each on 4 vCPUs (AMD EPYC), summing to 51 s.", "Together these used 28 vCPU-minutes."]}}